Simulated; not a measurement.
{"formula": "C20H26N4O6S2", "space_group": "P-1", "property": "effective masses", "method": {"name": "r²SCAN+rVV10 without spin–orbit coupling or phonons, as the bare bands' conductivity masses, averaged over each edge's carriers at 300 K", "program": "The DFT code and BoltzTraP2 26.3.1"}, "notes": ["A carrier's mass is the harmonic mean over directions.", "The distance to the next band is the least at one k-point, among the states within 0.1 eV of the edge.", "A density-of-states mass gives the effective density of states at 300 K, and can lie under the conductivity mass where a band isn't parabolic.", "Values are capped at 50 mₑ. A heavier mass is only rough, and the interpolation's noise can make it far too light.", "Coordinates of k are in the reciprocal axes of the conventional cell.", "The remaining notes are on the crystal's structure and ground state.", "In a crystal of molecules, the gap in r²SCAN+rVV10 was typically 35 to 45% narrower than by G₀W₀ in our tests."], "caution": "Some of these results are doubtful; see the notes after them.", "structure": {"cell": {"a": 7.679, "b": 8.343, "c": 8.891, "alpha": 77.29, "beta": 85.46, "gamma": 84.13}, "sites": [["C", "2i", 0.0373, 0.2569, 0.434], ["C", "2i", 0.0289, 0.5656, 0.0293], ["C", "2i", 0.2015, 0.9436, 0.8856], ["C", "2i", 0.2753, 0.0683, 0.1044], ["C", "2i", 0.2786, 0.0682, 0.9467], ["C", "2i", 0.3028, 0.6292, 0.5764], ["C", "2i", 0.3609, 0.181, 0.1574], ["C", "2i", 0.369, 0.1891, 0.8408], ["C", "2i", 0.4514, 0.2975, 0.0518], ["C", "2i", 0.4548, 0.3029, 0.8951], ["H", "2i", 0.0179, 0.2297, 0.3224], ["H", "2i", 0.0249, 0.556, 0.154], ["H", "2i", 0.0678, 0.3846, 0.421], ["H", "2i", 0.1382, 0.1709, 0.4938], ["H", "2i", 0.1485, 0.7946, 0.1058], ["H", "2i", 0.205, 0.9787, 0.1872], ["H", "2i", 0.2595, 0.5058, 0.5907], ["H", "2i", 0.2927, 0.6681, 0.6864], ["H", "2i", 0.3112, 0.1022, 0.6774], ["H", "2i", 0.3599, 0.1769, 0.28], ["H", "2i", 0.4352, 0.6357, 0.5231], ["H", "2i", 0.5235, 0.3828, 0.0928], ["H", "2i", 0.5299, 0.3886, 0.8119], ["O", "2i", 0.1467, 0.6996, 0.311], ["O", "2i", 0.1966, 0.954, 0.7436], ["O", "2i", 0.3796, 0.1949, 0.6885], ["N", "2i", 0.0838, 0.6908, 0.9304], ["N", "2i", 0.1392, 0.8122, 0.988], ["S", "2i", 0.1623, 0.7738, 0.4502]], "relaxed_in": "r²SCAN+rVV10", "starting_structure": "a measured one from the Crystallography Open Database"}, "values": {"electron_mass_mₑ": 1.3, "electron_masses_by_direction_mₑ": {"at 14° from b": 0.49, "at 15° from the normal to the bc plane": 4.5, "normal to the ab plane": "over 50"}, "electron_density_of_states_mass_mₑ": 3.4, "effective_density_of_conduction_states_at_300_K_per_cm3": 1.6e+20, "conduction_bottom_at": "zone-boundary point k = (0, 0.5, 0)", "distance_to_the_next_conduction_band_eV": 0.75, "hole_mass_mₑ": 9.6, "hole_masses_by_direction_mₑ": {"at 6° from [110]": 4.8, "at 11° from [1−10]": 10, "normal to the ab plane": "over 50"}, "hole_density_of_states_mass_mₑ": 6.7, "effective_density_of_valence_states_at_300_K_per_cm3": 4.4e+20, "valence_top_at": "zone-boundary point k = (0, 0.5, 0.5)", "distance_to_the_next_valence_band_eV": 0.12}, "ground_state": {"method": "r²SCAN+rVV10", "program": "dft", "energy_above_hull_meV_per_atom": 238, "magnetic_order": "none"}, "notes_on_the_results": {"notes": ["The conduction band comes within 0.02 eV of its bottom at the zone-boundary point k = (0, 0.5, 0.5) too.", "Electrons, whose edge lies at the zone-boundary point k = (0, 0.5, 0): 0.49 mₑ at 14° from b, 4.53 at 15° from the normal to the bc plane and 430 normal to the ab plane, with a harmonic mean of 1.33. Their band comes within 0.02 eV of that edge at the zone-boundary point k = (0, 0.5, 0.5), where the gap counts as direct. Their density-of-states mass, with all bands and valleys, is 3.44 mₑ. At the edge's own wavevector, the next band lies 1.14 eV higher. Among the states within 0.1 eV of the edge, that vertical distance falls to about 0.75 eV.", "Holes, whose edge lies at the zone-boundary point k = (0, 0.5, 0.5): 4.85 mₑ at 6° from [110], 10.0 at 11° from [1−10] and 140 normal to the ab plane, with a harmonic mean of 9.59. Their density-of-states mass, with all bands and valleys, is 6.70 mₑ. At the edge's own wavevector, the next band lies 0.26 eV lower. Among the states within 0.1 eV of the edge, that vertical distance falls to about 0.12 eV.", "The remaining notes are on the crystal's structure and ground state.", "Its volume ends 7% smaller than in the measured structure from which it began. The calculation leaves out thermal and zero-point expansion."], "on_the_method": {"known_error": "We have no test on crystals of molecules or on bands as narrow as its holes', whose masses depend strongly on the functional, and whose real carriers often hop as small polarons."}}, "run_times": {"this_property": ["r²SCAN+rVV10 single point with band energies, 5 runs (58 atoms, 3×3×3 k-mesh): from 19 s (bands at 61 k-points) to 47 s (bands at 320 k-points) on 16 vCPUs (AMD EPYC), summing to 3.0 min.", "BoltzTraP2, band interpolation and Boltzmann transport (58 atoms, 5 bands, 571 irreducible k-points): 7 s on 4 vCPUs (AMD EPYC).", "Together these used 48 vCPU-minutes."]}}